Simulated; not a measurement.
{"formula": "Cs6Fe2O5", "space_group": "Cm", "property": "magnetic ordering temperature, exchange couplings and magnons", "method": {"name": "r²SCAN linear response, with a classical Monte Carlo", "program": "The DFT code and UppASD 6.0.2", "known_error": "On insulators it came within a fifth of the measured ordering temperature for 10 of 16 in our first test, but within a quarter for only 3 of 11 in a second, where it gave 0.5 to 5 times the measured one."}, "notes": ["The spins are turned slightly, with all the electrons free to relax, and the energy is mapped on E = −Σ J e·e over pairs of unit vectors, so a positive J favours parallel spins.", "The response is on a k-mesh of 32 points, with 272 empty bands and a smearing of 0.05 eV.", "The response leaves out the U with which the crystal was relaxed.", "The Curie–Weiss temperature is much rougher than an ordering temperature, and can have the wrong sign where couplings compete.", "A coupling's neighbours are the number of such pairs that an atom of its first site has, on average.", "With the same couplings, quantum spins S would have mean-field and Curie–Weiss temperatures (S + 1)/S times as large as these classical ones.", "For Cr, Mn, Fe and Ni, r²SCAN's couplings are about 1.1 to 1.7 times too strong (judging by Alaei et al., arXiv:2504.15764). Classical spins order too low, which partly hides that in the temperature.", "An element's sites are numbered as they come in the structure.", "The remaining notes are on the crystal's structure and ground state.", "In our tests on oxides, the gap in r²SCAN with a U missed measured ones by 0.5 eV on average, and was about as often too wide as too narrow.", "r²SCAN+U+rVV10 can choose the wrong magnetic order, or give one to a crystal that really has none."], "caution": "The crystal's structure or ground state is in some doubt; see the notes after the results.", "structure": {"cell": {"a": 7.396, "b": 12.218, "c": 7.252, "beta": 95.34}, "sites": [["Cs", "2a", 0, 0, 0], ["Cs", "2a", 0.2986, 0, 0.6287], ["Cs", "4b", 0.1455, 0.2553, 0.3178], ["Cs", "4b", 0.1452, 0.2885, 0.8156], ["Fe", "2a", 0.445, 0, 0.143], ["Fe", "2a", 0.8347, 0, 0.5083], ["O", "2a", 0.6077, 0, 0.362], ["O", "4b", 0.3504, 0.1307, 0.0418], ["O", "4b", 0.4441, 0.3687, 0.5887]], "relaxed_in": "r²SCAN+U+rVV10 (U = 2.5 eV on Fe)", "starting_structure": "a calculated one from the Materials Project"}, "values": {"neel_temperature_K": null, "mean_field_temperature_K": null, "curie_weiss_temperature_K": -355, "model_keeps_the_order": true, "magnon_bandwidth_meV": null, "mean_spins_with_what_they_induce_μB": {"Fe1": 3.89, "Fe2": 3.89}, "chief_couplings": [{"pair": "Fe1–Fe2", "distance_Å": 3.73, "neighbours": 1, "spins": "opposed", "J_meV": -89.6}, {"pair": "Fe1–Fe2", "distance_Å": 5.44, "neighbours": 1, "spins": "opposed", "J_meV": -0.5}, {"pair": "Fe1–Fe2", "distance_Å": 6.14, "neighbours": 1, "spins": "opposed", "J_meV": -1.1}, {"pair": "Fe1–Fe2", "distance_Å": 7.65, "neighbours": 2, "spins": "parallel", "J_meV": 0.36}]}, "ground_state": {"method": "r²SCAN+U+rVV10", "program": "dft", "energy_above_hull_meV_per_atom": 0, "magnetic_order": "antiferromagnetic"}, "notes_on_the_results": {"notes": ["In this calculation it is an insulator. The moments on O2 (0.16 μB) and O3 (0.16 μB) count as induced, and not as spins.", "All of one atom's couplings add up to: Fe1 +91.5, Fe2 +91.5 meV. In such a sum each counts as positive where it favours this order. The model fades them out between 7 and 14 Å, and each sum is of the faded ones, though the chief couplings are given whole. In the model, parallel spins lie 92 meV per spin above this order, with the structure held.", "In the model this order is stable against every small turn, so no spiral, canting or other order lies lower.", "In a classical Monte Carlo (UppASD) it is disordered even at a twenty-fifth of the 354 K of mean field, so no ordering temperature or magnons are given. Its couplings of over a twentieth of the strongest join the spins only into small groups.", "The remaining notes are on the crystal's structure and ground state.", "The lowest calculated mixture of competing phases rests on the fitted energy of Fe, with which that metal's compounds are usually off by 0.1 eV for each of its atoms, and seldom by over 0.3. Alloys and other metal-rich compounds of Fe are left out in r²SCAN+U+rVV10, and one of them might lower the mixture."]}, "run_times": {"this_property": ["r²SCAN single point (26 atoms, 36 k-points, spin-polarised, light settings): 50 s on 16 vCPUs (AMD EPYC).", "r²SCAN single point with exchange couplings (26 atoms, 32 k-points, spin-polarised): 4.7 min on 32 vCPUs (AMD EPYC).", "UppASD, classical Heisenberg Monte Carlo temperature scan with the model's ground state and spin waves (4 spins and 130 couplings per cell, supercells of some thousands of spins): 7 s on 16 vCPUs (AMD EPYC).", "Together these used 2.8 vCPU-hours."]}}